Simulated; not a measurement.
{"formula": "Sr2MgAu4Si3", "space_group": "P-4m2", "property": "relaxed structure and formation energy", "method": {"name": "r²SCAN", "program": "our DFT code", "known_error": "On alloys and other crystals with few anions or none in our tests, it missed measured formation enthalpies by 0.05 eV per atom and volumes by 1.5% on average. Its competing phases and elements may have used any of our builds. Put on one zero, their energies agreed within 0.13 meV per atom in nine of ten, but about one magnetic run in fifty ended in another state."}, "notes": ["A learned potential took the relaxation's first steps, and DFT finished it. No distortion of lower symmetry was looked for, except any that an order of spins or orbitals brings, so the crystal may be unstable against one.", "The values with spin–orbit coupling rest on a further run, with no atom moved. All the others leave it out. In our tests on six compounds, our DFT code and VASP differed by 0.01 eV per atom on average in the coupling's effect on the formation energy.", "The hull is built from a list of measured and predicted phases of these elements, in the same method. Most of those were relaxed by a learned potential and then loosely by DFT, which in a few left the potential's cell as it was.", "In our tests the cohesive energies of 22 transition metals missed by 0.4 eV per atom on average, and a compound carries its elements' errors in proportion.", "The states at the Fermi level are averaged over about 0.1 eV.", "A label such as Au1 counts that element's sites, in the structure's order.", "The formation energy is relative to fcc Sr (ferromagnetic in r²SCAN, unlike the real metal; the moments lower that metal by about 8 meV per Sr atom), hcp Mg, fcc Au and diamond Si.", "Our list of phases has no other structure of this formula, so none was compared."], "structure": {"cell": {"a": 4.409, "c": 10.573}, "sites": [["Sr", "2g", 0, 0.5, 0.2587], ["Mg", "1a", 0, 0, 0], ["Au", "1c", 0.5, 0.5, 0.5], ["Au", "1d", 0, 0, 0.5], ["Au", "2g", 0, 0.5, 0.8622], ["Si", "1b", 0.5, 0.5, 0], ["Si", "2g", 0, 0.5, 0.6281]], "relaxed_in": "r²SCAN", "before_relaxation": {"source": "a calculated one from the Alexandria database", "space_group": "P-4m2", "cell": {"a": 4.425, "c": 10.758}, "sites": [["Sr", "2g", 0, 0.5, 0.2591], ["Mg", "1a", 0, 0, 0], ["Au", "1c", 0.5, 0.5, 0.5], ["Au", "1d", 0, 0, 0.5], ["Au", "2g", 0, 0.5, 0.8611], ["Si", "1b", 0.5, 0.5, 0], ["Si", "2g", 0, 0.5, 0.6289]]}}, "values": {"formation_energy_eV_per_atom": -0.573, "energy_above_hull_meV_per_atom": 41, "cohesive_energy_eV_per_atom": 3.87, "band_gap_eV": 0.0, "states_at_fermi_level_per_eV_per_atom": 0.42, "unenhanced_sommerfeld_coefficient_mJ_per_K2_per_mol_of_atoms": 1.0, "density_g_per_cm3": 8.66, "volume_Å3_per_atom": 20.56, "magnetic_order": "none", "formation_energy_with_spin_orbit_eV_per_atom": -0.598, "band_gap_with_spin_orbit_eV": 0.0, "states_at_fermi_level_with_spin_orbit_per_eV_per_atom": 0.42, "dimensions_of_bonding": 3, "is_polar": false, "nearest_neighbours_Å": {"Au–Si": 2.48, "Mg–Au": 2.64, "Sr–Si": 3.34}, "neighbours": {"Sr": "6 Si (4 at 3.34 and 2 at 3.51 Å), 8 Au at 3.37 Å and 2 Mg at 3.51 Å [1 more Si at 3.91 Å]", "Mg": "4 Au at 2.64 Å, 4 Si at 3.12 Å and 4 Sr at 3.51 Å [distorted cuboctahedron]", "Au1 and Au2": "4 Si at 2.59 Å, 4 Au at 3.12 Å and 4 Sr at 3.37 Å", "Au3": "3 Si (1 at 2.48 and 2 at 2.64 Å), 2 Mg at 2.64 Å and 4 Sr at 3.37 Å", "Si1": "4 Au at 2.64 Å, 4 Mg at 3.12 Å and 4 Sr at 3.51 Å [distorted cuboctahedron]", "Si2": "5 Au (1 at 2.48 and 4 at 2.59 Å) and 4 Sr at 3.34 Å [1 more Sr at 3.91 Å]"}, "lowest_mixture_of_other_formulas": [{"formula": "SrAu3Si", "space_group": "P4/nmm", "share_of_atoms": 0.4, "formation_energy_eV_per_atom": -0.606, "structure_is_by_analogy": true}, {"formula": "Sr2AuSi3", "space_group": "Fmmm", "share_of_atoms": 0.36, "formation_energy_eV_per_atom": -0.692, "structure_is_from": "OQMD"}, {"formula": "MgAu", "space_group": "Pm-3m", "share_of_atoms": 0.2, "formation_energy_eV_per_atom": -0.61, "structure_is_from": "the Materials Project"}, {"formula": "Si", "share_of_atoms": 0.04}], "energy_above_that_mixture_meV_per_atom": 41}, "notes_on_the_results": {"notes": ["No lower state came from starting with parallel or opposed spins."]}, "run_times": {"relaxation_and_ground_state": ["The learned potential PET-MAD, first guess at the structure, which DFT may not use (10 atoms): 11 s on 4 vCPUs (Intel Xeon).", "Our DFT code, r²SCAN single point, 9 runs (10 atoms): from 13 s (196 k-points, light settings) to 34 s (192 k-points, spin-polarised, light settings) on 4 vCPUs (AMD EPYC), summing to 3.2 min.", "Our DFT code, r²SCAN single point, 3 runs (20 atoms, spin-polarised, light settings): from 19 s (98 k-points) to 27 s (96 k-points) on 16 vCPUs (AMD EPYC), summing to 69 s.", "Our DFT code, r²SCAN relaxation (10 atoms, 196 k-points, 5 steps): 11 s on 16 vCPUs (AMD EPYC).", "Our DFT code, r²SCAN single point with band energies (10 atoms, 256 k-points, bands at 121 k-points): 17 s on 16 vCPUs (AMD EPYC).", "Our DFT code, r²SCAN single point with density of states (10 atoms, 147 k-points, 1,176-point k-mesh for the density of states): 11 s on 16 vCPUs (AMD EPYC).", "Our DFT code, r²SCAN+SOC single point with density of states (10 atoms, 147 k-points, 1,176-point k-mesh for the density of states): 56 s on 16 vCPUs (AMD EPYC).", "Together these used 57 vCPU-minutes."]}}